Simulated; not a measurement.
{"formula": "Sr2HoReO6", "space_group": "Fm-3m", "property": "Bader charges", "method": {"name": "r²SCAN, with Bader's analysis of the density", "program": "our DFT code", "known_error": "In our tests on ten compounds of lanthanides with 4f in the core, our DFT code's charge on the lanthanide was 0.03 to 0.08 e higher than VASP's, and no other element's differed by more."}, "notes": ["A Bader charge is not an oxidation state: in a salt it's usually smaller, and in an alloy it also counts how the atoms share the space.", "Our own script averages the atoms' charges, and gives any maximum of the density on a bond between two like atoms of a non-metal or metalloid to those atoms.", "Electrons between the atoms, as in an electride, count as an atom's unless the density has a maximum there.", "The values leave out spin–orbit coupling.", "The remaining notes are on the crystal's structure and ground state.", "Ho is calculated as trivalent, with its 4f electrons held in the core, so their moment and levels are left out. Its PAW file is pslibrary's, regenerated with an added f projector that was set by agreement with VASP.", "Without a U, r²SCAN can turn an insulating oxide or halide with moments into a metal.", "The ground state's values with spin–orbit coupling are our DFT code's without it, plus the changes that VASP finds in r²SCAN, since our DFT code can't add it with our PAW files that hold 4f electrons in the core.", "The magnetic orders were compared without spin–orbit coupling, which is strong on Re, and can change which is lowest.", "r²SCAN can give a metal moments that are too large, or that the real one lacks, and can choose the wrong order."], "structure": {"cell": {"a": 8.247}, "sites": [["Sr", "8c", 0.25, 0.25, 0.25], ["Ho", "4a", 0, 0, 0], ["Re", "4b", 0.5, 0.5, 0.5], ["O", "24e", 0.2639, 0, 0]], "relaxed_in": "r²SCAN", "starting_structure": "a calculated one from the Materials Project"}, "values": {"mean_charges_e": {"Sr": 1.64, "Ho": 2.13, "Re": 2.6, "O": -1.34}, "mean_basin_volumes_Å3": {"Sr": 17.5, "Ho": 12.1, "Re": 9.9, "O": 13.9}}, "ground_state": {"method": "r²SCAN", "program": "our DFT code", "energy_above_hull_meV_per_atom": 52, "magnetic_order_without_4f_moments": "ferromagnetic"}, "notes_on_the_results": {"notes": ["The remaining notes are on the crystal's structure and ground state.", "Spin–orbit coupling takes the ground state's density of states at the Fermi level from 0.34 to 0.26 per eV per atom."]}, "run_times": {"this_property": ["Our DFT code, r²SCAN single point with Bader charges (10 atoms, 600 k-points, spin-polarised): 44 s on 4 vCPUs (AMD EPYC)."]}}